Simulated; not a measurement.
{"formula": "AgInSeS", "space_group": "Cc", "property": "Seebeck coefficient against doping and temperature", "of": {"carriers": "electrons"}, "method": {"name": "Boltzmann equation at a constant relaxation time, on HSE06's bands with spin–orbit coupling, as our own script fitted them to its levels and r²SCAN's", "program": "The DFT code and BoltzTraP2 26.3.1", "known_error": "In our tests on 16 doped crystals with gaps under 1 eV in r²SCAN, it missed 66 measured coefficients by 20 μV/K in the median, and nine in ten by under 70."}, "notes": ["BoltzTraP2 interpolated the bands from 361 k-points that symmetry leaves distinct, and misses further points near the edges by about 1 meV.", "Each mass is that of one parabolic band with as many electrons and the same conductivity or Seebeck coefficient.", "The values without an axis are for grains of all orientations side by side. In so low a symmetry the axes are the conductivity's principal ones, which are found anew at each doping and temperature.", "While one sign of carrier conducts, the coefficient depends on how the relaxation time changes with energy, and not on its length. The second set of values has scattering in proportion to the density of states, which in doped crystals missed measurements by more, nearly always falling short, and sometimes had the wrong sign.", "The highest power factor is sought among the dopings of 10¹⁷ to 10²¹ per cm³ that give the coefficient the carriers' own sign, and leave the Fermi level within 0.5 eV of the gap.", "Doping only moves the Fermi level in the static crystal's bands, which is crude at 10²¹ per cm³. Phonon drag and polarons are left out, and whether the crystal can be so doped or so heated isn't calculated.", "The remaining notes are on the crystal's structure and ground state.", "r²SCAN+rVV10 puts Cu's and Ag's filled d levels too high, so such a compound's gap is typically 0.6 to 1.1 eV too narrow, and can close."], "caution": "Some of these results are doubtful; see the notes after them.", "structure": {"cell": {"a": 8.453, "b": 8.481, "c": 7.111, "beta": 126.01}, "sites": [["Ag", "4a", 0, 0.1519, 0], ["In", "4a", 0.0113, 0.3753, 0.504], ["Se", "4a", 0.1328, 0.1187, 0.746], ["S", "4a", 0.1329, 0.3884, 0.2602]], "relaxed_in": "r²SCAN+rVV10", "starting_structure": "a calculated one from the Open Quantum Materials Database"}, "values": {"net_doping_per_cm3": [1e+18, 1e+19, 1e+20, 1e+21], "seebeck_coefficient_microvolt_per_K": {"300 K": [-240, -86, -24, null], "600 K": [-331, -153, -48, null], "900 K": [-389, -202, -72, null]}, "seebeck_coefficient_with_scattering_by_density_of_states_microvolt_per_K": {"300 K": [-191, -50, -5, null], "600 K": [-274, -101, -12, null], "900 K": [-326, -142, -22, null]}, "seebeck_coefficient_by_axis_microvolt_per_K": {"best conducting": {"300 K": [-240, -86, -24, null], "600 K": [-331, -152, -48, null], "900 K": [-388, -202, -72, null]}, "second": {"300 K": [-240, -86, -24, null], "600 K": [-331, -152, -48, null], "900 K": [-388, -202, -72, null]}, "third": {"300 K": [-241, -87, -24, null], "600 K": [-332, -154, -49, null], "900 K": [-390, -203, -73, null]}}, "conductivity_over_relaxation_time_1e18_per_ohm_m_s": {"300 K": [0.19, 1.8, 12, null], "600 K": [0.18, 1.7, 12, null], "900 K": [0.16, 1.6, 12, null]}, "conductivity_over_relaxation_time_by_axis_1e18_per_ohm_m_s": {"best conducting": {"300 K": [0.2, 1.9, 13, null], "600 K": [0.19, 1.7, 12, null], "900 K": [0.17, 1.6, 12, null]}, "second": {"300 K": [0.2, 1.8, 12, null], "600 K": [0.18, 1.7, 12, null], "900 K": [0.17, 1.6, 12, null]}, "third": {"300 K": [0.18, 1.6, 11, null], "600 K": [0.17, 1.6, 11, null], "900 K": [0.15, 1.5, 11, null]}}, "undoped_seebeck_coefficient_microvolt_per_K": {"900 K": -499}, "undoped_seebeck_coefficient_with_scattering_by_density_of_states_microvolt_per_K": {"900 K": -683}, "undoped_seebeck_coefficient_by_axis_microvolt_per_K": {"best conducting": {"900 K": -491}, "second": {"900 K": -489}, "third": {"900 K": -519}}, "undoped_conductivity_over_relaxation_time_1e18_per_ohm_m_s": {"900 K": 0.0026}, "undoped_conductivity_over_relaxation_time_by_axis_1e18_per_ohm_m_s": {"best conducting": {"900 K": 0.0027}, "second": {"900 K": 0.0027}, "third": {"900 K": 0.0024}}, "undoped_carriers_of_each_sign_per_cm3": {"900 K": 1.4e+16}, "fermi_level_above_the_conduction_band_bottom_eV": {"300 K": [0.0, 0.11, 0.44, null], "600 K": [-0.07, 0.09, 0.43, null], "900 K": [-0.16, 0.05, 0.41, null]}, "conductivity_mass_in_electron_masses": {"300 K": [0.14, 0.16, 0.23, null], "600 K": [0.16, 0.17, 0.24, null], "900 K": [0.17, 0.18, 0.24, null]}, "seebeck_mass_in_electron_masses": {"300 K": [0.14, 0.14, 0.17, null], "600 K": [0.14, 0.15, 0.18, null], "900 K": [0.15, 0.15, 0.18, null]}, "highest_power_factor_over_relaxation_time_1e10_W_per_m_K2_s": {"300 K": 1.4, "600 K": 3.9, "900 K": 7.1}, "doping_at_that_power_factor_per_cm3": {"300 K": 4e+18, "600 K": 1e+19, "900 K": 3e+19}, "seebeck_coefficient_at_that_power_factor_microvolt_per_K": {"300 K": -133, "600 K": -136, "900 K": -135}, "gap_of_these_bands_eV": 1.22}, "ground_state": {"method": "r²SCAN+rVV10", "program": "dft", "energy_above_hull_meV_per_atom": 5, "magnetic_order": "none"}, "notes_on_the_results": {"notes": ["The bands are r²SCAN's, corrected by a fit to HSE06's own levels at 46 k-points. Near the edges the fit misses a point that is left out of it by about 4 meV, on average.", "The bands have a gap of 1.22 eV, against a gap of 0.64 eV in r²SCAN with spin–orbit coupling.", "Within 0.3 eV of their bottom, the conduction bands have minima at Γ (one valley).", "The undoped values hang on the gap, and the coefficient above all on the assumption that electrons and holes have the same relaxation time. At 900 K they hold only for a perfect crystal, since a real one's defects can outnumber so few carriers. At 300 and 600 K the gap is too wide for the sums to give them.", "A null Seebeck coefficient at one doping is where the Fermi level would lie over 0.5 eV beyond the gap, which wasn't calculated."]}, "run_times": {"this_property": ["r²SCAN single point, 2 runs (8 atoms): 11 s (48 k-points) and 23 s (200 k-points) on 4 vCPUs (AMD EPYC).", "r²SCAN single point with band energies (8 atoms, 120 k-points, bands at 172 k-points): 20 s on 16 vCPUs (AMD EPYC).", "r²SCAN single point with band energies (8 atoms, 120 k-points, bands at 5 k-points): 19 s on 4 vCPUs (AMD EPYC).", "r²SCAN+SOC single point with band energies, 6 runs (8 atoms, 100 k-points): from 19 s (bands at 8 k-points) to 49 s (bands at 133 k-points) on 16 vCPUs (AMD EPYC), summing to 3.4 min.", "Gaussian-process model of a hybrid's correction to the bands, 3 runs: 2 to 3 s each on 4 vCPUs (AMD EPYC), summing to 7 s.", "HSE06+SOC single point with band energies, 2 runs (8 atoms, 16 k-points, light settings): 3.3 min (bands at 17 k-points) and 7.7 min (bands at 21 k-points) on 16 vCPUs.", "BoltzTraP2, band interpolation and Boltzmann transport (8 atoms, 10 bands, 361 irreducible k-points): 23 s on 4 vCPUs (AMD EPYC).", "BoltzTraP2, band interpolation and search for valleys (8 atoms, 10 bands, 361 irreducible k-points): 21 s on 4 vCPUs (AMD EPYC).", "Together these used 4.0 vCPU-hours."]}}